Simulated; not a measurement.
{"formula": "TlH2AsO4", "space_group": "I-42d", "property": "relaxed structure and formation energy", "method": {"name": "r²SCAN", "program": "our DFT code", "known_error": "On oxides and halides in our tests, it missed measured formation enthalpies by 0.07 eV per atom and volumes by 1% on average. Its competing phases and elements may have used any of our builds. Put on one zero, their energies agreed within 0.13 meV per atom in nine of ten, but about one magnetic run in fifty ended in another state."}, "notes": ["A learned potential took the relaxation's first steps, and DFT finished it. No distortion of lower symmetry was looked for, except any that an order of spins or orbitals brings, so the crystal may be unstable against one.", "The values with spin–orbit coupling rest on a further run, with no atom moved. All the others leave it out. In our tests on six compounds, our DFT code and VASP differed by 0.01 eV per atom on average in the coupling's effect on the formation energy.", "The hull is built from a list of measured and predicted phases of these elements, in the same method. Most of those were relaxed by a learned potential and then loosely by DFT, which in a few left the potential's cell as it was.", "Without spin–orbit coupling, which lowers free atoms of Tl, Pb, Bi and Po, the cohesive energy is too high.", "The formation energy leaves out zero-point energy, which matters with so much hydrogen.", "The gap in r²SCAN is typically 20 to 30% too narrow, by our tests.", "With spin–orbit coupling a gap in r²SCAN is usually too narrow, so it needn't be nearer the real one than the gap without."], "structure": {"cell": {"a": 7.715, "c": 7.434}, "sites": [["Tl", "4a", 0, 0, 0], ["H", "8d", 0.3506, 0.25, 0.125], ["As", "4b", 0, 0, 0.5], ["O", "16e", 0.0942, 0.6539, 0.8801]], "relaxed_in": "r²SCAN", "before_relaxation": {"source": "a calculated one, made by putting other elements into a structure from the Materials Project or the Crystallography Open Database and relaxing it with the learned potential PET-OMat", "space_group": "I-42d", "cell": {"a": 7.853, "c": 7.619}, "sites": [["Tl", "4a", 0, 0, 0], ["H", "8d", 0.3536, 0.25, 0.125], ["As", "4b", 0, 0, 0.5], ["O", "16e", 0.0955, 0.6523, 0.881]]}}, "values": {"formation_energy_eV_per_atom": -1.166, "energy_above_hull_meV_per_atom": 13, "cohesive_energy_eV_per_atom": 3.79, "band_gap_eV": 4.61, "gap_is_direct": false, "least_direct_gap_eV": 4.77, "density_g_per_cm3": 5.18, "volume_Å3_per_atom": 13.83, "magnetic_order": "none", "formation_energy_with_spin_orbit_eV_per_atom": -1.141, "band_gap_with_spin_orbit_eV": 4.43, "least_direct_gap_with_spin_orbit_eV": 4.59, "dimensions_of_bonding": 3, "is_polar": false, "nearest_neighbours_Å": {"H–O": 1.2, "As–O": 1.7, "Tl–O": 2.91}, "neighbours": {"Tl": "8 O (4 at 2.91 and 4 at 3.08 Å)", "H": "2 O at 1.20 Å (177° apart)", "As": "4 O at 1.70 Å [AsO₄ tetrahedron]", "O": "1 H at 1.20 Å, 1 As at 1.70 Å and 2 Tl at 2.91 and 3.08 Å"}, "lowest_mixture_of_other_formulas": [{"formula": "TlAsO3", "space_group": "R-3", "share_of_atoms": 0.625, "formation_energy_eV_per_atom": -1.251, "structure_is_by_analogy": true}, {"formula": "H2O", "space_group": "Cmc2_1", "share_of_atoms": 0.375, "formation_energy_eV_per_atom": -1.045, "structure_is_from": "the Materials Project"}], "energy_above_that_mixture_meV_per_atom": 8}, "notes_on_the_results": {"notes": ["Through its 8 O, Tl shares edges with 4 Tl and 2 As, and corners with 4 As. Through its 4 O, As shares edges with 2 Tl, and corners with 4 Tl.", "The formation energy is relative to hcp Tl, H₂ molecules, black As (not its usual form) and O₂ molecules.", "The crystal lies 13 meV per atom above another structure of this formula, one built by analogy with a form of KH₂AsO₄, in space group Fdd2. That structure has a formation energy of −1.179 eV per atom and 14.2 Å³ per atom, and is listed with 16 atoms in its primitive cell. On its own mesh of k-points, that structure's gap is 4.6 eV in r²SCAN.", "No moments survive from a start with parallel spins.", "The band gap is indirect, from Γ to a point near k = (0.34, 0.27, 0.55). The least direct gap lies at a point near k = (0.43, 0.27, 0.55). Here k is in the reciprocal axes of the conventional cell."]}, "run_times": {"relaxation_and_ground_state": ["Our DFT code, r²SCAN single point, 2 runs (16 atoms): 8 s (3×3×3 k-mesh) and 14 s (45 k-points, spin-polarised) on 4 vCPUs (Intel Xeon).", "Our DFT code, r²SCAN relaxation, 2 runs (16 atoms): 24 s (45 k-points, 6 steps) and 25 s (192 k-points, 2 steps) on 4 vCPUs (Intel Xeon).", "Our DFT code, r²SCAN single point with band energies, 4 runs (16 atoms, 45 k-points): from 6 s (bands at 13 k-points) to 19 s (bands at 15 k-points) on 4 vCPUs, summing to 47 s.", "Our DFT code, r²SCAN+SOC single point with band energies, 2 runs (16 atoms, 3×3×3 k-mesh): 15 s (bands at 11 k-points) and 23 s (with a search for the band edges over many further k-points) on 4 vCPUs (Intel Xeon 6975P-C).", "Together these used 10 vCPU-minutes."]}}